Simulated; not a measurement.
{"formula": "In3AlAs4", "space_group": "P-43m", "property": "point defect", "of": {"defect": "O on As's site"}, "method": {"name": "r²SCAN+rVV10 supercell at one k-point, searched from several starting structures in PBEsol, corrected for its size, and set against HSE06's band edges, with the energies of the states that are stable or nearly so from a larger supercell of 96 atoms", "program": "VASP 6.6.1, with our DFT code for the band edges and the permittivity, and pydefect 0.10.1 for the correction", "known_error": "Twenty donors' levels were 0.15 eV from measured ones on average, but the seven deeper than 0.1 eV were 0.4 off and the worst 1.4; formation energies were 0.5 eV off for Schottky and Frenkel pairs, nearly all in halides, and a like calculation of neutral oxygen vacancies was 0.8 eV off; those tests had no larger supercell."}, "notes": ["Charges from +1 to −3 were calculated, in a supercell of 48 atoms whose images lie 10.3 Å apart. There, at one mean-value k-point, away from Γ, VASP relaxed 18 defect structures with PBEsol, and then, with r²SCAN+rVV10, the best at each charge that the defect held. A relaxation stops, often at its first step in the second functional, once it is predicted to gain under 4 meV more in the first or 8 meV in the second, and that gain is counted. One that runs out of steps may have up to 50 meV left. The size correction (after Kumagai and Oba) uses a static permittivity of 13.6.", "O₂ is taken as no richer than at 1000 K and 1 bar, and all else is at 0 K.", "Only the nearest neighbours are listed, so longer bonds may be left out."], "caution": "Some of these results are doubtful; see the notes after them.", "values": {"host_band_gap_eV": 1.03, "stable_charges": [1, -1], "further_charges_may_be_stable": true, "transition_levels": [{"charges": "+1/-1", "above_valence_band_eV": 0.75, "below_conduction_band_eV": 0.28}], "formation_energy_with_fermi_level_at_valence_band_top_eV": {"+1": 2.71, "0": 3.53, "-1": 4.22, "-2": 6.16}, "formation_energy_with_fermi_level_in_mid_gap_eV": 3.22, "growth_for_these_energies": {"favours_the_defect": "most", "chemical_potentials_from_elements_at_0_K_eV": {"O": -5.29, "As": -0.72}, "in_equilibrium_with": ["the phases into which the crystal would decompose, in its place", "elemental In", "solid InAs from the Materials Project", "solid Al₂O₃ from the Materials Project"]}, "capture_of_a_carrier": {"charge_before": -1, "captures": "hole", "zero_phonon_line_eV": 0.69, "relaxation_energy_eV": 0.35, "mean_phonon_energy_meV": 21, "huang_rhys_factor": null, "classical_barrier_to_nonradiative_capture_eV": 0.08, "emission_peak_if_radiative_eV": 0.34, "emission_width_at_300_K_eV": 0.32}}, "structure": {"cell": {"a": 5.972}, "sites": [["In", "3c", 0, 0.5, 0.5], ["Al", "1a", 0, 0, 0], ["As", "4e", 0.2391, 0.2391, 0.2391]], "relaxed_in": "r²SCAN+rVV10", "starting_structure": "an ordered model of a disordered alloy, made by putting other elements into a structure from the Materials Project or the Crystallography Open Database and relaxing it with the learned potential PET-OMat"}, "ground_state": {"method": "r²SCAN+rVV10", "program": "our DFT code", "energy_above_hull_meV_per_atom": 8, "magnetic_order": "none"}, "notes_on_the_results": {"notes": ["Aligned by the mean electrostatic potential, HSE06's valence-band top lies 0.16 eV below r²SCAN+rVV10's, and its conduction-band bottom 0.13 eV above r²SCAN+rVV10's, whose gap is 0.75 eV with the supercell's settings. Unless it is said below, a deep level stays put while those edges move, so its depth changes by that edge's shift.", "With r²SCAN+rVV10, VASP also relaxed the states that are stable or nearly so in a larger supercell, of 96 atoms whose images lie 14.6 Å apart, and corrected them likewise. That changed their energies by +0.02 eV at +1, −0.09 eV at 0 and −0.06 eV at −1. The results include those changes, while the structures, the relaxation that follows a capture and any other state's energy are the first cell's. Counting from the valence-band top, the first cell alone gave (+1/−1) at 0.80 eV.", "The level (+1/−1) takes more than one electron at once, but there the charge 0 lies 0.07 eV higher, so near that a negative U isn't shown.", "At a charge of +1, it has 1 Al at 1.87 Å and 3 In at 2.45 Å, where As had 1 Al at 2.47 Å and 3 In at 2.63 Å. At a charge of −1, it has 1 Al at 1.76 Å and 3 In at 2.19 to 2.82 Å, where As had 1 Al at 2.47 Å and 3 In at 2.63 Å, and lies 0.8 Å off the site.", "These energies put the crystal 8 meV per atom above its competing phases of other formulas, which is within the functional's error, so it is taken as level with them, which narrows the chemical potentials' range or fixes them.", "At a charge of −1 the defect can capture a hole from the valence-band top, which frees 0.69 eV. The atoms then move, by 7.8 amu^½ Å in mass-weighted distance, and give 0.35 eV to phonons, so the emission peaks at 0.34 eV. Of that relaxation, 0.03 eV is the correction for the cell's size, mostly for the ions' polarisation beyond it. The motion and its forces are only those within the cell. By the forces that set off that motion, the phonons' mean energy is 21 meV, and so the Huang–Rhys factor is 16. That makes the band 0.20 eV wide at half its height in the cold, and 0.32 eV at 300 K. The two states' parabolas cross 0.08 eV up, which is the classical barrier to capture without light. Any error in HSE06's gap passes into these energies. This capture is at the level (0/−1), 0.69 eV above the valence-band top and 0.35 eV below the conduction-band bottom. That isn't among the levels above, since the state at a charge of 0 misses being stable by 0.07 eV where it comes nearest. In that state, with one unpaired electron and 44% of the atoms' spin on two In and one O, it has 1 Al at 1.84 Å and 3 In at 2.32 to 2.50 Å, where As had 1 Al at 2.47 Å and 3 In at 2.63 Å, and lies 0.3 Å off the site. Stiff modes rule the phonons' mean energy, and far softer ones the atoms' motion, so that Huang–Rhys factor can't be trusted. In our tests in GaN, this method's emission peaks were 0.15 to 0.9 eV too low.", "With the Fermi level at the valence-band top, the formation energy is 8.04 eV at a charge of −3. By these runs that charge is never stable, and in a larger cell the defect may not keep it.", "The remaining notes are on the crystal's structure and ground state.", "At its size, the gap in r²SCAN+rVV10 is typically 20 to 40% too narrow, by our tests, and can be under half the real one."]}, "run_times": {"this_property": ["Our DFT code, r²SCAN single point, 2 runs (8 atoms): 5 s (54 k-points) and 7 s (256 k-points) on 4 vCPUs (AMD EPYC).", "Our DFT code, r²SCAN single point with band energies, 3 runs (8 atoms): from 3 s (5×5×5 k-mesh, bands at 4 k-points) to 12 s (108 k-points, bands at 51 k-points) on 4 vCPUs (AMD EPYC), summing to 20 s.", "Our DFT code, HSE06 single point (8 atoms, 5×5×5 k-mesh): 27 s on 16 vCPUs (AMD EPYC).", "Our DFT code, r²SCAN DFPT Γ-point phonons, permittivity and Born charges with their ground state (8 atoms, 256 k-points, 256-point k-mesh for the density and further k-points of its own for the field's response): 51 s on 16 vCPUs (AMD EPYC).", "pydefect, finite-size charge corrections, 22 runs: 1 to 2 s each on 4 vCPUs (AMD EPYC), summing to 43 s.", "Its runs, timed or not, include those on the perfect crystal, and any on an element, but not those behind its hull of competing phases."]}}